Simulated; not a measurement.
{"formula": "AgNiFeF6", "space_group": "P-31c", "property": "electronic permittivity and Born charges", "method": {"name": "HSE06 perturbation theory, with the ions held, on the structure from r²SCAN+U (U = 2.4 eV on Ni and 2.5 eV on Fe), in its magnetic order", "program": "dft", "known_error": "In our tests of HSE06 on 15 magnetic insulators, beside four in which it gave no value or didn't finish, the electronic permittivity was typically 6% from the measured one, and no crystal's mean error was much over 10%, except in two compounds of Eu, whose values were 20 and 51% too high."}, "notes": ["The indices and the reflectance, at normal incidence, hold well below the gap and above the vibrations, and the polarisability is by Clausius and Mossotti's relation. A single permittivity is a mean over directions, and the single index and the reflectance follow from the mean electronic permittivity. The principal indices are listed lowest first, and the birefringence is their spread.", "Tensors have x along a and y in the plane of a and b, and a Born tensor is that of the atom at its site's listed position, with a row for each direction of the field.", "The structure's stability wasn't tested in HSE06.", "The remaining notes are on the crystal's structure and ground state.", "In our tests on five chlorides and bromides, the gap in r²SCAN with a U was up to 1.5 eV too narrow. We have tested no fluoride, whose gap may be several eV too narrow.", "r²SCAN+U can choose the wrong magnetic order, or give one to a crystal that really has none."], "caution": "The crystal's structure or ground state is in some doubt; see the notes after the results.", "values": {"electronic_permittivity": 2.49, "refractive_index": 1.58, "principal_refractive_indices": [1.54, 1.596, 1.596], "birefringence": 0.056, "reflectance_below_the_gap": 0.05, "electronic_polarisability_Å3_per_formula_unit": 9.72, "electronic_permittivity_tensor": [[2.55, 0, 0], [0, 2.55, 0], [0, 0, 2.37]], "born_charges_e": [{"site": "Ag", "mean": 1.39, "tensor": [[1.33, -0.02, 0], [0.02, 1.33, 0], [0, 0, 1.52]]}, {"site": "Ni", "mean": 2.08, "tensor": [[2.35, 0, 0], [0, 2.35, 0], [0, 0, 1.55]]}, {"site": "Fe", "mean": 3.35, "tensor": [[3.61, 0, 0], [0, 3.61, 0], [0, 0, 2.83]]}, {"site": "F", "mean": -1.14, "tensor": [[-1.25, -0.25, 0.08], [-0.31, -1.18, -0.39], [0.05, -0.39, -0.98]]}]}, "structure": {"cell": {"a": 5.275, "c": 10.195}, "sites": [["Ag", "2b", 0, 0, 0], ["Ni", "2c", "1/3", "2/3", 0.25], ["Fe", "2d", "2/3", "1/3", 0.25], ["F", "12i", 0.0086, 0.3745, 0.6457]], "relaxed_in": "r²SCAN+U (U = 2.4 eV on Ni and 2.5 eV on Fe)", "starting_structure": "a calculated one from the Alexandria database"}, "ground_state": {"method": "r²SCAN+U", "program": "dft", "energy_above_hull_meV_per_atom": 34, "magnetic_order": "antiferromagnetic", "kind_of_order_is_decided_in_this_method": false}, "notes_on_the_results": {"notes": ["The remaining notes are on the crystal's structure and ground state.", "The magnetic order is undecided, since the lowest states are too close to rank with confidence."]}, "run_times": {"this_property": ["HSE06 single point (18 atoms, 32 k-points, spin-polarised): 69 s on 16 vCPUs (Intel Xeon).", "HSE06 DFPT permittivity and Born charges with their ground state (18 atoms, 32 k-points, further k-points of its own for the field's response, spin-polarised): 3.6 min on 32 vCPUs (Intel Xeon).", "Together these used 2.2 vCPU-hours."]}}